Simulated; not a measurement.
{"formula": "GaMoO4", "space_group": "I4_1md", "property": "relaxed structure and formation energy", "method": {"name": "r²SCAN+U (U = 2.7 eV on Mo)", "program": "dft", "known_error": "On oxides and halides with a U in our tests, it missed measured formation enthalpies by 0.03 eV per atom and volumes by 1% on average. Its competing phases and elements may have used any of our builds. Put on one zero, their energies agreed within 0.13 meV per atom in nine of ten, but about one magnetic run in fifty ended in another state."}, "notes": ["A learned potential took the relaxation's first steps, and DFT finished it. No distortion of lower symmetry was looked for, except any that an order of spins or orbitals brings, so the crystal may be unstable against one.", "The hull is built from a list of measured and predicted phases of these elements, in the same method. Most of those were relaxed by a learned potential and then loosely by DFT, which in a few left the potential's cell as it was.", "The energies of the metals with a U, and of O₂, F₂ and Cl₂, each have a shift that is fitted to measured formation enthalpies.", "A label such as O1 counts that element's sites, in the structure's order.", "The formation energy is relative to α-Ga, Mo's fitted energy and O₂'s fitted energy.", "The gap in r²SCAN+U may be too narrow, but a U on Mo or W can also open a gap in a crystal that is really a metal.", "r²SCAN+U can choose the wrong magnetic order, or give one to a crystal that really has none.", "A U can give moments to a compound with one d electron that really has none, as it does the metal SrVO₃, and VO₂, whose ions really pair."], "caution": "Some of these results are doubtful; see the notes after them.", "values": {"formation_energy_eV_per_atom": -2.034, "energy_above_hull_meV_per_atom": 20, "band_gap_eV": 2.22, "gap_is_direct": true, "least_direct_gap_eV": 2.22, "density_g_per_cm3": 5.99, "volume_Å3_per_atom": 10.61, "magnetic_order": "antiferromagnetic", "kind_of_order_is_decided_in_this_method": true, "net_moment_μB_per_formula_unit": 0.0, "dimensions_of_bonding": 3, "is_polar": true, "nearest_neighbours_Å": {"Mo–O": 1.89, "Ga–O": 1.96}, "neighbours": {"Ga": "6 O (2 at 1.96, 2 at 1.97 and 2 at 1.98 Å) [GaO₆ octahedron, angles 78 to 99°]", "Mo": "6 O (2 at 1.89, 2 at 1.91 and 2 at 2.19 Å) [MoO₆ octahedron, uneven bonds, angles 74 to 102°]", "O1": "1 Mo at 1.91 Å and 2 Ga at 1.96 and 1.98 Å", "O2": "2 Mo at 1.89 and 2.19 Å and 1 Ga at 1.97 Å"}, "shortest_distances_of_other_pairs_Å": {"Ga–Mo": 2.99, "Ga–Ga": 3.56, "Mo–Mo": 3.56}, "lowest_mixture_of_other_formulas": [{"formula": "Ga2O3", "space_group": "C2/m", "share_of_atoms": 0.417, "formation_energy_eV_per_atom": -2.176, "structure_is_from": "the Materials Project"}, {"formula": "Mo9O26", "space_group": "P2/c", "share_of_atoms": 0.365, "formation_energy_eV_per_atom": -1.916, "structure_is_from": "the Materials Project"}, {"formula": "MoO2", "space_group": "P4_2/mnm", "share_of_atoms": 0.219, "formation_energy_eV_per_atom": -2.052, "structure_is_from": "the Materials Project"}], "energy_above_that_mixture_meV_per_atom": 20}, "structure": {"cell": {"a": 6.411, "c": 6.196}, "sites": [["Ga", "4a", 0, 0, 0], ["Mo", "4a", 0, 0, 0.4819], ["O", "8b", 0, 0.1938, 0.2479], ["O", "8b", 0, 0.206, 0.7631]], "relaxed_in": "r²SCAN+U (U = 2.7 eV on Mo)", "before_relaxation": {"source": "a calculated one from the Alexandria database", "space_group": "I4_1md", "cell": {"a": 6.535, "c": 6.237}, "sites": [["Ga", "4a", 0, 0, 0], ["Mo", "4a", 0, 0, 0.4855], ["O", "8b", 0, 0.1943, 0.2475], ["O", "8b", 0, 0.2011, 0.7545]]}}, "notes_on_the_results": {"notes": ["Through its 6 O, Ga shares edges with 2 Mo, and corners with 4 Ga (Ga–O–Ga 129°) and 4 Mo. Through its 6 O, Mo shares edges with 2 Ga, and corners with 4 Ga and 4 Mo (Mo–O–Mo 121°).", "Another structure of this formula, one from our own calculations in space group C2/m, lies 13 meV per atom above the crystal.", "Occupations of the d shells' natural orbitals, out of 1 for each spin, with U = 2.7 eV on Mo: Mo, majority 0.97, 0.40, 0.37, 0.36, 0.34 and minority 0.38, 0.36, 0.30, 0.29, 0.14.", "The electrons with a U may settle in several states, and this is the lowest that a search found in this cell.", "The band gap is direct, at the zone-boundary point k = (0.5, 0.5, 0). The conduction bands are as low at the zone-boundary point k = (0.5, 0, 0.5), to within 0.01 eV. Here k is in the reciprocal axes of the conventional cell."]}, "run_times": {"relaxation_and_ground_state": ["The learned potential PET-MAD, first guess at the structure, which DFT may not use (12 atoms): 13 s on 4 vCPUs (Intel Xeon).", "r²SCAN+U single point, 12 runs: from 6 s (12 atoms, 72 k-points, light settings) to 30 s (12 atoms, 7×7×7 k-mesh, spin-polarised) on 4 vCPUs, summing to 2.9 min.", "r²SCAN+U single point, 3 runs (24 atoms, spin-polarised, light settings): from 10 s to 13 s (both of those: 64 k-points) on 16 vCPUs (AMD EPYC), summing to 33 s.", "r²SCAN+U search for the lowest filling of the orbitals, 2 runs (12 atoms, 3×3×3 k-mesh, spin-polarised, light settings): 11 s to 2.8 min each on 4 vCPUs (Intel Xeon).", "r²SCAN+U relaxation (12 atoms, 192 k-points, spin-polarised, 8 steps): 42 s on 4 vCPUs (Intel Xeon 6975P-C).", "r²SCAN+U single point with band energies (12 atoms, 7×7×7 k-mesh, bands at 99 k-points, spin-polarised): 47 s on 4 vCPUs (AMD EPYC 9R45).", "r²SCAN+U single point with band energies (12 atoms, 7×7×7 k-mesh, bands at 38 k-points, spin-polarised): 12 s on 16 vCPUs (AMD EPYC).", "Together these used 42 vCPU-minutes."]}}